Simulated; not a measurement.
{"formula": "Bi4V2O11", "space_group": "P-1", "property": "a calculation that gave no result", "of": {"calculation": "the study of a defect in HSE06", "settings": {"put": "Eu", "on": "Bi"}}, "method": {"name": "the study of a defect in HSE06, for the crystal as relaxed in r²SCAN", "program": "VASP 6.6.1"}, "caution": "The crystal's structure or ground state is in some doubt; see the notes after the results.", "structure": {"cell": {"a": 5.675, "b": 5.665, "c": 8.167, "alpha": 72.41, "beta": 86.84, "gamma": 85.68}, "sites": [["Bi", "2i", 0.2508, 0.4685, 0.6642], ["Bi", "2i", 0.2617, 0.085, 0.346], ["V", "2i", 0.2283, 0.7528, 0.0264], ["O", "1a", 0, 0, 0], ["O", "2i", 0.0168, 0.7629, 0.4939], ["O", "2i", 0.1142, 0.4876, 0.1516], ["O", "2i", 0.3386, 0.7291, 0.8324], ["O", "2i", 0.4376, 0.8053, 0.1438], ["O", "2i", 0.4877, 0.2574, 0.4879]], "relaxed_in": "r²SCAN", "starting_structure": "a calculated one from the Alexandria database"}, "ground_state": {"method": "r²SCAN", "program": "our DFT code", "energy_above_hull_meV_per_atom": 11, "magnetic_order": "none"}, "notes_on_the_results": {"notes": ["Not enough of the hybrid's runs finished soundly to give an energy.", "The remaining notes are on the crystal's structure and ground state.", "Such an estimate is often off by about 10 meV per atom. The estimate rests on a structure that a learned potential relaxed, and DFT didn't.", "Another structure of this formula, one from the Materials Project in space group P2_1/c, lies 5 meV per atom below the crystal.", "Without spin–orbit coupling, a wide gap in r²SCAN of an oxide of Bi is typically within about 10% of the measured edge of absorption."]}, "run_times": {"this_calculation": ["Our DFT code, r²SCAN single point (17 atoms, 48 k-points): 12 s on 4 vCPUs (AMD EPYC).", "Our DFT code, HSE06 single point with band energies (17 atoms, 48 k-points, bands at 2 k-points): 2.3 min on 16 vCPUs (AMD EPYC).", "Our DFT code, r²SCAN single point with band energies (17 atoms, 80 k-points, bands at 4 k-points): 10 s on 16 vCPUs (AMD EPYC).", "Our DFT code, r²SCAN DFPT Γ-point phonons, permittivity and Born charges with their ground state (17 atoms, 72 k-points, further k-points of its own for the field's response): 67 s on 16 vCPUs (AMD EPYC).", "Our DFT code, r²SCAN DFPT Γ-point phonons with their ground state (17 atoms, 280 k-points): 4.5 min on 16 vCPUs (AMD EPYC).", "pydefect, finite-size charge corrections, 18 runs: 2 to 3 s each on 4 vCPUs, summing to 41 s."]}}